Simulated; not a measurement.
{"formula": "MnIrSn", "space_group": "F-43m", "property": "relaxed structure and ground state", "method": {"name": "BLYP", "program": "dft", "in_general": "The crystal is relaxed with density functional theory in a plane-wave PAW code, using BLYP, a GGA functional, with spin. DFT starts from a learned potential's guess (PET-MAD or PET-OMat) where that lies near the starting structure, and from the starting structure too where the guess goes far. A few collinear magnetic orders are tried wherever a moment survives, and the relaxation keeps the starting symmetry unless such an order lowers it. All this is at 0 K, for perfectly ordered crystals, without zero-point energy, spin–orbit coupling, a Hubbard U or long-range dispersion forces."}, "caution": "Some of these results are doubtful; see the notes after them.", "structure": {"cell": {"a": 6.247}, "sites": [["Mn", "4a", 0, 0, 0], ["Ir", "4c", 0.25, 0.25, 0.25], ["Sn", "4b", 0.5, 0.5, 0.5]], "relaxed_in": "BLYP", "starting_structure": "a calculated one from the Open Quantum Materials Database", "before_relaxation": {"space_group": "F-43m", "cell": {"a": 6.149}, "sites": [["Mn", "4a", 0, 0, 0], ["Ir", "4c", 0.25, 0.25, 0.25], ["Sn", "4b", 0.5, 0.5, 0.5]]}}, "values": {"volume_Å3_per_atom": 20.32, "density_g_per_cm3": 9.97, "formation_energy_eV_per_atom": -0.16, "band_gap_eV": 0.0, "magnetic_order": "antiferromagnetic", "net_spin_moment_μB_per_formula_unit": 0.0, "largest_atomic_spin_moment_μB": 3.56}, "notes_on_the_results": {"notes": ["Relaxed MnIrSn: space group F-43m, 3 atoms in the primitive cell, 20.32 Å³ per atom, 9.97 g/cm³", "Neighbours: Mn has 4 Ir at 2.71 Å and 6 Sn at 3.12 Å. Ir has 4 Sn at 2.71 Å and 4 Mn at 2.71 Å. Sn has 4 Ir at 2.71 Å and 6 Mn at 3.12 Å.", "Formation energy: −0.160 eV per atom, from α-Mn (space group I-43m, taken as ferrimagnetic, unlike the real metal), fcc Ir (space group Fm-3m) and grey Sn (space group Fd-3m).", "Magnetism: antiferromagnetic, with no net moment. Spins are opposed in half of the Mn–Mn pairs at 4.42 Å and in all at 6.25 Å. The spins form alternating (111) layers, 3.6 Å apart. The moments within atomic spheres, whose radii are about 0.4 of each atom's shortest bond and so grow with it, are Mn ±3.56, Ir ±0.04 μB.", "This is the lowest state found from five collinear starts. On the structure relaxed from parallel spins, rougher runs with fewer k-points give the states these energies in meV per Mn, by the share of Mn–Mn pairs that are opposed: 2/3 at 4.43 Å and 1/3 at 6.26 Å, −143; this order (half at 4.43 Å and all at 6.26 Å), −133; 2/3 at 4.43 Å and none at 6.26 Å, −131; 7/12 at 4.43 Å and half at 6.26 Å, −123; parallel, 0. With each relaxed and with the full k-points, this state lies 144 meV per Mn below parallel spins. The order that is lowest in the list ends 2.3 meV per Mn above this one.", "By our own fit to the orders' energies, the Mn–Mn pairs at 4.43 Å favour opposed spins, yet this order has half of them parallel. So a non-collinear order, which this search leaves out, may be lower.", "This order strains the crystal by up to 0.2% and shifts atoms by up to 0.04 Å, which is averaged out in the structure above.", "Band gap (BLYP): none, so it is a metal. The density of states at the Fermi level, averaged over about 0.1 eV, is 0.60 per eV per atom."], "on_the_method": {"caveats": ["By our own fit to the orders' energies, the Mn–Mn pairs at 4.43 Å favour opposed spins, yet this order has half of them parallel. So a non-collinear order, which this search leaves out, may be lower."]}}, "run_times": {"this_calculation": ["The learned potential PET-OMat, first guess at the structure, which DFT may not use (3 atoms): 10 s on 4 vCPUs (AMD EPYC).", "BLYP single point, 9 runs (spin-polarised): from 3 s (3 atoms, 6×6×6 k-mesh) to 48 s (12 atoms, 128 k-points, light settings) on 4 vCPUs (AMD EPYC), summing to 2.7 min.", "BLYP single point (12 atoms, 864 k-points, spin-polarised): 38 s on 16 vCPUs (Intel Xeon).", "BLYP relaxation, 3 runs (spin-polarised): from 5 s (3 atoms, 9×9×9 k-mesh, 5 steps) to 25 s (3 atoms, 15×15×15 k-mesh, 4 steps) on 4 vCPUs (AMD EPYC), summing to 51 s.", "BLYP single point with band energies (6 atoms, 1,728 k-points, bands at 180 k-points, spin-polarised): 18 s on 16 vCPUs (Intel Xeon).", "Together these used 30 vCPU-minutes."]}}